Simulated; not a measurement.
{"formula": "Sc4Ru7Si6", "space_group": "Im-3m", "property": "plasma frequency and Fermi velocity", "method": {"name": "r²SCAN", "program": "The DFT code and BoltzTraP2 26.3.1", "known_error": "In our tests on 28 metals, its plasma frequencies missed the measured ones by 13% in the median and were mostly too high, most of all in the magnets Fe and FeSn, at 1.7 and 2.6 times the measured."}, "notes": ["BoltzTraP2 interpolated the bands from 220 irreducible k-points. The sums over the Fermi surface are at 300 K, without spin–orbit coupling. The plasma frequency is Drude's, unscreened. All electrons are taken to have one mean free path λ, which isn't calculated. Correlations that make electrons heavier are left out."], "structure": {"cell": {"a": 7.99}, "sites": [["Sc", "8c", 0.25, 0.25, 0.25], ["Ru", "2a", 0, 0, 0], ["Ru", "12d", 0.25, 0, 0.5], ["Si", "12e", 0.3138, 0, 0]], "relaxed_in": "r²SCAN", "starting_structure": "a calculated one from the Alexandria database"}, "values": {"plasma_frequency_eV": 2.19, "rms_fermi_velocity_1e5_m_per_s": 2.28, "resistivity_times_mean_free_path_1e-16_ohm_m2": 26.2}, "ground_state": {"method": "r²SCAN", "program": "dft", "energy_above_hull_meV_per_atom": 99, "magnetic_order": "none"}, "notes_on_the_results": {"notes": ["On their own k-mesh, these sums have 0.53 states per eV and atom at the Fermi level."]}, "run_times": {"this_property": ["r²SCAN single point with band energies (17 atoms, 6×6×6 k-mesh, bands at 20 k-points): 28 s on 4 vCPUs (Intel Xeon).", "r²SCAN single point with band energies, 6 runs (17 atoms, 6×6×6 k-mesh): from 9 s (bands at 47 k-points) to 27 s (bands at 320 k-points) on 16 vCPUs, summing to 1.7 min.", "BoltzTraP2, band interpolation and Boltzmann transport, 4 runs (17 atoms, 11 bands): from 4 s (20 irreducible k-points) to 6 s (220 irreducible k-points) on 4 vCPUs (AMD EPYC), summing to 19 s.", "Together these used 30 vCPU-minutes."]}}